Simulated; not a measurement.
{"formula": "Cu3Ag", "space_group": "Imma", "property": "optical response and colour of a metal", "method": {"name": "r²SCAN", "program": "dft", "known_error": "In our tests on 21 metals, its reflectance near 633 nm missed the measured one by 4 percentage points in the median, but by 19 to 28 in copper, TiN and AuAl₂, and in an earlier test by 38 in VN."}, "notes": ["The spectrum is that of independent particles, without local fields or spin–orbit coupling. The free electrons' damping isn't calculated, but taken as 0.1 eV. The transitions between bands are smeared by 0.1 eV, and their lifetimes, which would smooth peaks and dips, are left out.", "A reflectance is a flat surface's at normal incidence, and the colour is that of its mirror reflection in daylight. They and ε are means over polarisations. The film is free-standing and has that mean ε, and the sunlight is AM1.5G. The sphere is far smaller than the wavelength, and a value for a range is a mean over photon energy.", "r²SCAN puts the filled d bands of Cu and Ag too high, so any transitions from them begin too low, in a true metal by some tenths of an eV.", "The lowest plasmon is taken as the first energy at which ε₁ rises through zero with an ε₂ under 2, or under 5 if that zero is sharp."], "caution": "The crystal's structure or ground state is in some doubt; see the notes after the results.", "values": {"unscreened_plasma_energy_of_free_electrons_eV": 8.84, "least_unscreened_plasma_energy_over_polarisations_eV": 8.63, "polarisation_of_plasmon_and_onset": "none, as they are those of the mean ε", "lowest_plasmon_eV": null, "interband_onset_eV": null, "reflectance_percent": {"450 nm": 57, "550 nm": 67, "633 nm": 75, "650 nm": 78}, "permittivity_at_633_nm": {"ε1": -10, "ε2": 6.4}, "interband_ε2": {"0.5 eV": 19, "0.75 eV": 4.1, "1 eV": 1.6, "1.25 eV": 0.82, "1.5 eV": 0.5, "2 eV": 5.8, "3 eV": 6.0, "5 eV": 5.1}, "plasmonic_quality_−ε1/ε2_at_633_nm": 1.6, "colour_CIELAB": {"L*": 86, "a*": 2, "b*": 9, "C*": 9}, "sunlight_absorbed_by_an_opaque_piece_percent": 18, "daylight_through_a_10_nm_film_percent": 44, "width_of_hyperbolic_range_eV": 0.0, "absorption_of_a_small_sphere_in_water_um2_per_um3": {"400 to 700 nm": 31, "700 to 1350 nm": 0.8}, "mean_interband_ε2_from_800_to_2500_nm": 3.4}, "structure": {"cell": {"a": 3.701, "b": 3.755, "c": 14.896}, "sites": [["Cu", "4e", 0, 0.25, 0.071], ["Cu", "4e", 0, 0.25, 0.3065], ["Cu", "4e", 0, 0.25, 0.8059], ["Ag", "4e", 0, 0.25, 0.5676]], "relaxed_in": "r²SCAN", "starting_structure": "a calculated one from the Open Quantum Materials Database"}, "ground_state": {"method": "r²SCAN", "program": "dft", "energy_above_hull_meV_per_atom": 87, "magnetic_order": "none"}, "notes_on_the_results": {"notes": ["The free electrons' plasma energy is 8.84 eV (9.0 along a, 8.9 along b and 8.6 along c). The mean ε₁ first rises through zero at 8.70 eV, but with an ε₂ of 2.1 that is too damped to count as a plasmon. With such a loss a zero counts only if its width is under a fifth of its energy, and this one's width is 8.25 eV. The mean ε has no plasmon up to 24 eV.", "Up to 8 eV, the mean ε₂ of the transitions between bands has local peaks of 6.6 at 2.3 eV and 6.6 at 4.4 eV. It is already over 1 at 0.3 eV, the lowest energy that is looked at, so no onset is given. But it falls under 1 higher up. Counting only energies below 5 eV, it stays there longest from 1.18 eV, and that stretch ends at 1.70 eV.", "The absorption of a small sphere of it in water has no strong, clear peak between 0.5 and 5 eV, but rises to 98 μm² per μm³ by 5 eV. The sphere's plasmon needs ε₁ near −3.5 and a small ε₂.", "The remaining notes are on the crystal's structure and ground state.", "Another structure of this formula, one from OQMD in space group P4/nmm, lies 30 meV per atom below the crystal."]}, "run_times": {"this_property": ["r²SCAN single point with independent-particle optics (8 atoms, 512 k-points, 114 bands, k·p interpolation between the k-points): 3.0 min on 4 vCPUs (AMD EPYC)."]}}